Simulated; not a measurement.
{"formula": "CsAgTe3", "space_group": "C2/c", "property": "orbital make-up of the electronic states", "method": {"name": "r²SCAN+rVV10, with Löwdin's projections of the states", "program": "our DFT code", "known_error": "In our tests on 61 crystals, our DFT code and VASP agreed within 0.05 eV on a centre and 1 point on a share nine times in ten, but another choice of orbitals often changes a share by 10 to 60% of itself, and typically moves a centre by 0.1 eV, or by 0.3 for an early metal's d and 0.7 for a metal's p."}, "notes": ["Our DFT code projects the states on free atoms' orbitals, made orthogonal by Löwdin's method, and our own script averages over energy, so counts and shares are approximate.", "A shell's centre is the mean energy of the middle 80% of its filled states, over all its element's atoms, and its marks are the means around their 10% and 90% points. Its count includes its share of the bonds, so a formally empty shell has one too.", "Energies are from the valence-band top, and states are counted down to −12 eV, or −17 for Cs 5p, Te 5s and Te 5p. A shell may have gaps between its marks, so its centre is a mean and needn't be a level. Weight in a distant band can pull a mark far out, and the centre too.", "The shares of the highest filled and the lowest empty state are means over any states that are degenerate with them. Those within 0.3 eV can differ, since a flatter band nearby can outweigh that state.", "The rest of the states lies in shells that aren't named, such as most elements' outer s, or in no orbital, as between the atoms. Most metals' empty p shells aren't projected on, so their neighbours' counts and shares take in part of that weight.", "The empty d shell of Cs isn't projected on, so the other atoms' shares take in part of that weight.", "These states are calculated without spin–orbit coupling, which would split Cs 5p and Te 5p.", "The remaining notes are on the crystal's structure and ground state.", "r²SCAN+rVV10 puts Cu's and Ag's filled d levels too high, so such a compound's gap is typically 0.6 to 1.1 eV too narrow, and can close."], "values": {"filled_shells": {"Cs 5p": {"electrons_per_atom": 6.0, "centre_eV": -8.63, "lower_mark_eV": -8.7, "upper_mark_eV": -8.5}, "Ag 4d": {"electrons_per_atom": 9.8, "centre_eV": -4.25, "lower_mark_eV": -4.9, "upper_mark_eV": -3.0}, "Te 5s": {"electrons_per_atom": 1.9, "centre_eV": -10.98, "lower_mark_eV": -12.5, "upper_mark_eV": -7.2}, "Te 5p": {"electrons_per_atom": 4.4, "centre_eV": -2.37, "lower_mark_eV": -5.3, "upper_mark_eV": -0.6}}, "shares_within_0.3_eV_of_the_valence_band_top_percent": {"Te 5p": 84, "Ag 4d": 6, "Te 5s": 2, "the rest": 7}, "shares_within_0.3_eV_of_the_conduction_band_bottom_percent": {"Te 5p": 73, "Te 5s": 11, "Ag 4d": 5, "the rest": 12}, "shares_of_the_highest_filled_state_percent": {"Te 5p": 83, "Ag 4d": 7, "Te 5s": 2, "the rest": 8}, "shares_of_the_lowest_empty_state_percent": {"Te 5p": 67, "Te 5s": 13, "Ag 4d": 6, "the rest": 14}}, "structure": {"cell": {"a": 7.263, "b": 12.626, "c": 8.424, "beta": 104.04}, "sites": [["Cs", "4e", 0, 0.1777, 0.25], ["Ag", "4e", 0, 0.4666, 0.25], ["Te", "4e", 0, 0.7961, 0.25], ["Te", "8f", 0.2309, 0.4304, 0.0505]], "relaxed_in": "r²SCAN+rVV10", "starting_structure": "a calculated one from the Alexandria database"}, "ground_state": {"method": "r²SCAN+rVV10", "program": "our DFT code", "energy_above_hull_meV_per_atom": 40, "magnetic_order": "none"}, "notes_on_the_results": {"notes": ["The highest energy at which Cs 5p holds most of the states is −8.47 eV, and the next band begins 3.10 eV above that."]}, "run_times": {"this_property": ["Our DFT code, r²SCAN+rVV10 single point with density of states (10 atoms, 100 k-points, 567-point k-mesh for the density of states): 48 s on 16 vCPUs (Intel Xeon)."]}}